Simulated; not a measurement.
{"formula": "Pt2AgAu9", "space_group": "P4/mmm", "property": "orbital make-up of the electronic states", "method": {"name": "r²SCAN, with Löwdin's projections of the states", "program": "our DFT code", "known_error": "In our tests on 61 crystals, our DFT code and VASP agreed within 0.05 eV on a centre and 1 point on a share nine times in ten, but another choice of orbitals often changes a share by 10 to 60% of itself, and typically moves a centre by 0.1 eV, or by 0.3 for an early metal's d and 0.7 for a metal's p."}, "notes": ["Our DFT code projects the states on free atoms' orbitals, made orthogonal by Löwdin's method, and our own script averages over energy, so counts and shares are approximate.", "A shell's centre is the mean energy of the middle 80% of its filled states, over all its element's atoms, and its marks are the means around their 10% and 90% points. Its count includes its share of the bonds, so a formally empty shell has one too.", "Energies are from the Fermi level, and states are counted down to −12 eV. A shell may have gaps between its marks, so its centre is a mean and needn't be a level. Weight in a distant band can pull a mark far out, and the centre too.", "Densities of states are of both spins, and are converged to about 5%, except beside narrow peaks and in dips. Those at the Fermi level are averaged over about 0.1 eV, so beside a steep edge they take in its tail.", "These states are calculated without spin–orbit coupling, which would split Au 5d and Pt 5d."], "caution": "Some of these results are doubtful; see the notes after them.", "structure": {"cell": {"a": 4.105, "c": 12.165}, "sites": [["Pt", "2g", 0, 0, 0.3354], ["Ag", "1a", 0, 0, 0], ["Au", "1c", 0.5, 0.5, 0], ["Au", "2e", 0, 0.5, 0.5], ["Au", "2h", 0.5, 0.5, 0.3342], ["Au", "4i", 0, 0.5, 0.1693]], "relaxed_in": "r²SCAN", "starting_structure": "a calculated one from the Alexandria database"}, "values": {"filled_shells": {"Pt 5d": {"electrons_per_atom": 9.2, "centre_eV": -2.24, "lower_mark_eV": -5.3, "upper_mark_eV": -0.7}, "Ag 4d": {"electrons_per_atom": 9.9, "centre_eV": -4.48, "lower_mark_eV": -6.2, "upper_mark_eV": -2.7}, "Au 5d": {"electrons_per_atom": 9.7, "centre_eV": -4.13, "lower_mark_eV": -6.2, "upper_mark_eV": -1.8}}, "states_at_the_fermi_level_per_eV_per_atom": 0.36, "mean_states_per_eV_per_atom_in_ranges_from_the_fermi_level": {"−1.5 to 0 eV": 0.9, "−0.3 to 0 eV": 0.4, "0 to 0.3 eV": 0.26, "0 to 1.5 eV": 0.25}, "shares_at_the_fermi_level_percent": {"Au 5d": 31, "Pt 5d": 15, "Ag 4d": 1, "the rest": 53}, "states_at_the_fermi_level_per_eV_per_atom_of_its_element": {"Pt 5d": 0.32, "Ag 4d": 0.033, "Au 5d": 0.15}}, "ground_state": {"method": "r²SCAN", "program": "our DFT code", "energy_above_hull_meV_per_atom": 20, "magnetic_order": "none"}, "notes_on_the_results": {"notes": ["Within 1.5 eV of the Fermi level the density of states, per eV and atom and averaged over about 0.1 eV, is highest (1.66) at −1.40 eV. Within 1.5 eV of the Fermi level it is lowest (0.18) at +0.55 eV.", "The rest of the states lies in shells that aren't named, such as most elements' outer s, or in no orbital, as between the atoms. At the Fermi level it is so large that the named shells are a poor description. Most metals' empty p shells aren't projected on, so their neighbours' counts and shares take in part of that weight."]}, "run_times": {"this_property": ["Our DFT code, r²SCAN single point with density of states (12 atoms, 243 k-points, 1,536-point k-mesh for the density of states): 22 s on 16 vCPUs (AMD EPYC)."]}}